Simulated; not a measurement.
{"formula": "Rb2AcSbTe4", "space_group": "P2/m", "property": "Bader charges", "method": {"name": "r²SCAN+rVV10, with Bader's analysis of the density", "program": "our DFT code", "known_error": "In our tests on over 100 crystals, our DFT code's and VASP's mean charges of an element differed by 0.01 e in the median, and by about 0.3 e at most, in perchlorates, where our DFT code's match a calculation with all the electrons."}, "notes": ["Sites are numbered by element in the order of the structure's list, and are given only where an element's atoms differ by 0.05 e or more.", "A Bader charge is not an oxidation state: in a salt it's usually smaller, and in an alloy it also counts how the atoms share the space.", "Our own script averages the atoms' charges, and gives any maximum of the density on a bond between two like atoms of a non-metal or metalloid to those atoms.", "The values leave out spin–orbit coupling.", "The remaining notes are on the crystal's structure and ground state.", "The gap in r²SCAN+rVV10 is typically 20 to 30% too narrow, by our tests.", "With spin–orbit coupling a gap in r²SCAN+rVV10 is usually too narrow, so it needn't be nearer the real one than the gap without."], "structure": {"cell": {"a": 8.13, "b": 4.673, "c": 8.874, "beta": 107.66}, "sites": [["Rb", "1a", 0, 0, 0], ["Rb", "1e", 0.5, 0.5, 0], ["Ac", "1f", 0, 0.5, 0.5], ["Sb", "1g", 0.5, 0, 0.5], ["Te", "2m", 0.2547, 0, 0.7124], ["Te", "2n", 0.2819, 0.5, 0.2967]], "relaxed_in": "r²SCAN+rVV10", "starting_structure": "a calculated one from the Alexandria database"}, "values": {"mean_charges_e": {"Rb": 0.78, "Ac": 1.9, "Sb": 0.75, "Te": -1.05}, "charges_of_unlike_sites_e": {"Te1": -1.15, "Te2": -0.95}, "mean_basin_volumes_Å3": {"Rb": 30.6, "Ac": 27.5, "Sb": 26.6, "Te": 51.5}}, "ground_state": {"method": "r²SCAN+rVV10", "program": "our DFT code", "energy_above_hull_meV_per_atom": 29, "magnetic_order": "none"}, "run_times": {"this_property": ["Our DFT code, r²SCAN+rVV10 single point with Bader charges (8 atoms, 120 k-points): 61 s on 4 vCPUs (Intel Xeon)."]}}